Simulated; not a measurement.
{"formula": "SrAg2Se2", "space_group": "P-3m1", "property": "phonon spectrum", "method": {"name": "harmonic phonons by finite displacements in r²SCAN+rVV10", "program": "The DFT code for the forces and phonopy 4.13 for the interpolation, with our own scripts for the force constants and sums", "known_error": "In our tests of r²SCAN on insulators without moments, the highest optical frequency at Γ, without any longitudinal shift, was typically 1.3% from the measured one (91 crystals) and the entropy at 298 K 1.2% (62), with nine in ten within about 6 and 4%, but one soft polar mode was 30% too low."}, "notes": ["The force constants are from frozen waves at 4 distinct wavevectors, on a superlattice that is at least 8 Å across.", "The LO–TO splitting is from Born charges and ε∞ found by perturbation theory with r²SCAN.", "The optical frequencies at Γ are without the shift of the longitudinal modes.", "On a superlattice under 10 Å across the displacements may be off by 5% or more, since it has few of the long waves on which they rest.", "The sums over the modes are given whether or not the crystal survives to each temperature, and leave out anharmonicity and thermal expansion.", "An instability between the calculated wavevectors could be missed, as could a weak one to a uniform strain.", "The Debye temperature is that of a Debye spectrum with the same mean frequency, and can lie far from the usual one, which rests on the sound waves.", "The dispersion's lines are in the reciprocal axes of the conventional cell, and run from Γ up to the wave that doubles the primitive cell. A point with * is interpolated, which is least sure for the lowest branches, and can make a real mode imaginary. At ζ = 0 the longitudinal modes have their shift for that direction. On a superlattice under 10 Å across, a low mode with * can be off by half or more, as one was in our test of HfVGe.", "The remaining notes are on the crystal's structure and ground state.", "r²SCAN+rVV10 puts Cu's and Ag's filled d levels too high, so such a compound's gap is typically 0.6 to 1.1 eV too narrow, and can close."], "values": {"has_imaginary_modes": false, "highest_frequency_cm-1": 197, "optical_frequencies_at_gamma_cm-1": [53, 53, 70, 72, 72, 112, 134, 134, 140, 140, 149, 169], "highest_longitudinal_frequency_at_gamma_cm-1": 191, "frequencies_at_zone_boundary_cm-1": {"A": [24, 24, 43, 43, 63, 68, 90, 90, 107, 117, 117, 148, 148, 158, 197], "L": [37, 43, 55, 60, 60, 69, 86, 91, 134, 145, 149, 151, 154, 163, 171], "M": [43, 44, 53, 55, 62, 70, 89, 98, 130, 133, 148, 157, 163, 164, 172]}, "dispersion_cm-1": {"(ζ, 0, 0)": {"ζ = 0": [0, 0, 0, 53, 53, 70, 72, 77, 112, 134, 134, 140, 149, 170, 183], "ζ = 1/8*": [19, 21, 39, 51, 54, 69, 76, 81, 114, 131, 133, 145, 150, 168, 183], "ζ = 1/4*": [35, 38, 47, 55, 59, 65, 85, 99, 113, 129, 134, 151, 157, 163, 181], "ζ = 3/8*": [42, 45, 51, 59, 60, 62, 94, 100, 122, 130, 144, 156, 160, 163, 177], "ζ = 1/2": [43, 44, 53, 55, 62, 70, 89, 98, 130, 133, 148, 157, 163, 164, 172]}, "(ζ, ζ, 0)": {"ζ = 0": [0, 0, 0, 53, 53, 70, 72, 77, 112, 134, 134, 140, 149, 170, 183], "ζ = 1/6*": [36, 47, 52, 54, 59, 64, 87, 106, 106, 133, 140, 150, 159, 162, 179], "ζ = 1/4*": [46, 49, 55, 59, 61, 62, 89, 104, 124, 145, 146, 156, 158, 163, 171], "ζ = 1/3*": [50, 52, 52, 59, 59, 66, 82, 120, 120, 151, 151, 159, 159, 163, 163], "ζ = 1/2": [43, 44, 53, 55, 62, 70, 89, 98, 130, 133, 148, 157, 163, 164, 172]}, "(0, 0, ζ)": {"ζ = 0": [0, 0, 0, 53, 53, 70, 72, 72, 116, 134, 134, 140, 140, 170, 191], "ζ = 1/8*": [8, 8, 21, 52, 52, 70, 75, 75, 115, 131, 131, 143, 143, 168, 192], "ζ = 1/4*": [16, 16, 40, 48, 48, 70, 81, 81, 113, 125, 125, 146, 146, 163, 194], "ζ = 3/8*": [21, 21, 45, 45, 56, 69, 87, 87, 109, 120, 120, 148, 148, 160, 196], "ζ = 1/2": [24, 24, 43, 43, 63, 68, 90, 90, 107, 117, 117, 148, 148, 158, 197]}}, "density_of_states": {"bin_width_cm-1": 10, "percent_of_modes": [0, 0, 1, 3, 10, 15, 10, 1, 4, 5, 4, 3, 4, 6, 8, 10, 10, 3, 1, 0]}, "mean_frequency_cm-1": 103, "mean_frequency_by_element_cm-1": {"Ag": 67, "Sr": 116, "Se": 133}, "debye_temperature_of_the_mean_frequency_K": 198, "widest_gap_cm-1": 0, "zero_point_energy_meV_per_atom": 19.2, "vibrational_free_energy_meV_per_atom": {"50 K": 18, "100 K": 10, "200 K": -20, "298 K": -62, "600 K": -236, "1000 K": -525}, "vibrational_entropy_J_per_K_mol_atoms": {"50 K": 8.9, "100 K": 20.7, "200 K": 36.2, "298 K": 45.8, "600 K": 63.0, "1000 K": 75.7}, "isochoric_heat_capacity_J_per_K_mol_atoms": {"50 K": 13.2, "100 K": 20.4, "200 K": 23.6, "298 K": 24.3, "600 K": 24.8, "1000 K": 24.9}, "isochoric_specific_heat_at_298_K_J_per_g_K": 0.264, "mean_on_site_force_constant_N_per_m": {"Ag": 34, "Sr": 77, "Se": 90}, "rms_displacement_along_one_axis_at_298_K_Å": {"Ag": 0.151, "Sr": 0.107, "Se": 0.108}, "rms_displacement_along_one_axis_at_0_K_Å": {"Ag": 0.052, "Sr": 0.044, "Se": 0.044}, "rms_displacement_by_axis_at_298_K_Å": {"Ag": {"c": 0.145, "perpendicular to c": 0.154}, "Sr": {"c": 0.11, "perpendicular to c": 0.105}, "Se": {"c": 0.106, "perpendicular to c": 0.108}}}, "structure": {"cell": {"a": 4.41, "c": 7.231}, "sites": [["Ag", "2d", "1/3", "2/3", 0.3822], ["Sr", "1a", 0, 0, 0], ["Se", "2d", "1/3", "2/3", 0.76]], "relaxed_in": "r²SCAN+rVV10", "starting_structure": "a calculated one, made by putting other elements into a structure from the Materials Project or the Crystallography Open Database and relaxing it with the learned potential PET-OMat"}, "ground_state": {"method": "r²SCAN+rVV10", "program": "dft", "energy_above_hull_meV_per_atom": 12, "magnetic_order": "none"}, "notes_on_the_results": {"notes": ["The zone's boundary is listed only where a wave doubles the cell. The softest mode there has 44% of its kinetic energy on Ag, 35% on Se and 20% on Sr, and moves the atoms mostly perpendicular to c.", "The spectrum has no gap wider than 6 cm⁻¹."]}, "run_times": {"this_property": ["r²SCAN+rVV10 single point (5 atoms, 576 k-points): 11 s on 4 vCPUs (AMD EPYC).", "r²SCAN+rVV10 single point, 21 runs: from 9 s (5 atoms, 576 k-points) to 30 s (10 atoms, 288 k-points) on 16 vCPUs (AMD EPYC), summing to 7.7 min.", "r²SCAN DFPT permittivity and Born charges with their ground state (5 atoms, 240 k-points, 648-point k-mesh for the density and further k-points of its own for the field's response): 31 s on 16 vCPUs (AMD EPYC).", "phonopy, phonon spectrum and thermal properties from given force constants (5 atoms): 2 s on 4 vCPUs (AMD EPYC).", "phonopy, phonon density of states from given force constants (5 atoms): 2 s on 4 vCPUs (Intel Xeon).", "phonopy, phonon dispersion from given force constants (5 atoms): 1 s on 4 vCPUs (AMD EPYC).", "Together these used 2.2 vCPU-hours."]}}